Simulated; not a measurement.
{"formula": "Cu2MoO4", "space_group": "Fddd", "property": "point defect", "of": {"defect": "Zn on Cu's site"}, "method": {"name": "r²SCAN supercell at one k-point, searched from several starting structures in PBEsol, corrected for its size, and set against HSE06's band edges", "program": "VASP 6.6.1, with our DFT code for the band edges and the permittivity, and pydefect 0.10.1 for the correction"}, "notes": ["Charges from +1 to −1 were calculated, in a supercell of 70 atoms whose images lie 9.9 Å apart. There, at one mean-value k-point, away from Γ, VASP relaxed eleven defect structures with PBEsol, and then, with r²SCAN, the best at each charge that the defect held. A relaxation stops, often at its first step in the second functional, once it is predicted to gain under 4 meV more in the first or 8 meV in the second, and that gain is counted. One that runs out of steps may have up to 50 meV left. The size correction (after Kumagai and Oba) uses a static permittivity of 7.4 to 9.7 by axis.", "Only the nearest neighbours are listed, so longer bonds may be left out. In such a compound of Mo, HSE06's gap may be too wide as well as too narrow, and the levels' depths err with it. The edges' error also passes into the formation energies of charged states, and of those with a shallow or localised carrier.", "The remaining notes are on the crystal's structure and ground state.", "r²SCAN binds monovalent Cu in oxides too weakly against divalent Cu and the metal, by about 0.1 eV for each Cu atom in our test against measurement. So it makes Cu₂O unstable against CuO and Cu, though the real one is stable.", "r²SCAN puts Cu's and Ag's filled d levels too high, so such a compound's gap is typically 0.8 to 1.5 eV too narrow, and can close."], "caution": "Some of these results are doubtful; see the notes after them.", "structure": {"origin_choice": 2, "cell": {"a": 8.917, "b": 9.26, "c": 9.949}, "sites": [["Cu", "16g", 0.125, 0.125, 0.4927], ["Mo", "8a", 0.125, 0.125, 0.125], ["O", "32h", -0.0133, 0.267, 0.4833]], "relaxed_in": "r²SCAN", "starting_structure": "a calculated one from the Open Quantum Materials Database"}, "values": {"host_band_gap_eV": 2.54, "stable_charges": [1, -1], "further_charges_may_be_stable": true, "transition_levels": [{"charges": "+1/-1", "above_valence_band_eV": 1.6, "below_conduction_band_eV": 0.94}], "formation_energy_with_fermi_level_at_valence_band_top_eV": {"+1": 0.46, "0": 2.15, "-1": 3.67}, "formation_energy_with_fermi_level_in_mid_gap_eV": 1.73, "growth_for_these_energies": {"favours_the_defect": "most", "chemical_potentials_from_elements_at_0_K_eV": {"Zn": -2.0, "Cu": 0.0}, "in_equilibrium_with": ["the phases into which the crystal would decompose, in its place", "solid CuMoO₄ from the Materials Project", "solid ZnMoO₄ from the Materials Project"]}, "capture_of_a_carrier": {"charge_before": -1, "captures": "hole", "zero_phonon_line_eV": 1.52, "relaxation_energy_eV": 0.41, "mean_phonon_energy_meV": 39, "huang_rhys_factor": null, "classical_barrier_to_nonradiative_capture_eV": 0.75, "emission_peak_if_radiative_eV": 1.11, "emission_width_at_300_K_eV": 0.37}}, "ground_state": {"method": "r²SCAN", "program": "our DFT code", "energy_above_hull_meV_per_atom": 52, "magnetic_order": "none"}, "notes_on_the_results": {"notes": ["Aligned by the mean electrostatic potential, HSE06's valence-band top lies 0.66 eV below r²SCAN's, and its conduction-band bottom 0.26 eV above r²SCAN's, whose gap is 1.62 eV with the supercell's settings. Unless it is said below, a deep level stays put while those edges move, so its depth changes by that edge's shift.", "The level (+1/−1) takes more than one electron at once, but there the charge 0 lies 0.09 eV higher, so near that a negative U isn't shown.", "At a charge of +1, it has 3 O at 1.90 to 2.05 Å, where Cu had 2 O at 1.81 Å, and lies 1.0 Å off the site. At a charge of −1, it has 2 O at 1.98 to 2.05 Å and 1 Cu at 2.31 Å, where Cu had 2 O at 1.81 Å, and lies 0.6 Å off the site, and 3 O atoms have moved 0.6 to 0.8 Å off their sites.", "These energies put the crystal 52 meV per atom above its competing phases of other formulas, so it is taken as level with them, which narrows the chemical potentials' range or fixes them.", "At a charge of −1 the defect can capture a hole from the valence-band top, which frees 1.52 eV. The atoms then move, by 6.9 amu^½ Å in mass-weighted distance, and give 0.41 eV to phonons, so the emission peaks at 1.11 eV. Of that relaxation, 0.08 eV is the correction for the cell's size, mostly for the ions' polarisation beyond it. The motion and its forces are only those within the cell. By the forces that set off that motion, the phonons' mean energy is 39 meV, and so the Huang–Rhys factor is 11. That makes the band 0.30 eV wide at half its height in the cold, and 0.37 eV at 300 K. The two states' parabolas cross 0.75 eV up, which is the classical barrier to capture without light. Any error in HSE06's gap passes into these energies. This capture is at the level (0/−1), 1.52 eV above the valence-band top and 1.02 eV below the conduction-band bottom. That isn't among the levels above, since the state at a charge of 0 misses being stable by 0.09 eV where it comes nearest. In that state, with one unpaired electron and 53% of the atoms' spin on one Zn and two Cu, it has 2 O at 1.95 Å, where Cu had 2 O at 1.81 Å, and lies 0.7 Å off the site. Stiff modes rule the phonons' mean energy, and far softer ones the atoms' motion, so that Huang–Rhys factor can't be trusted. In our tests in GaN, this method's emission peaks were 0.15 to 0.9 eV too low.", "O₂ is taken as no richer than at 1000 K and 1 bar, and all else is at 0 K. No growth is in equilibrium with so unstable a crystal. Its own atoms' chemical potentials are on average 0.05 eV higher than those that are used, and one element's may be many times that, which would shift the formation energies, but not the levels.", "The remaining notes are on the crystal's structure and ground state.", "The crystal's relaxation moved far from the starting structure."], "on_the_method": {"known_error": "Twenty donors' levels were 0.15 eV from measured ones on average, but the seven deeper than 0.1 eV were 0.4 off and the worst 1.4; formation energies were 0.5 eV off for Schottky and Frenkel pairs, nearly all in halides, and a like calculation of neutral oxygen vacancies was 0.8 eV off."}}, "run_times": {"this_property": ["Our DFT code, r²SCAN single point (14 atoms, 4×4×4 k-mesh): 17 s on 4 vCPUs (Intel Xeon Platinum 8259CL).", "Our DFT code, HSE06 single point with band energies (14 atoms, 4×4×4 k-mesh, bands at 2 k-points): 68 s on 16 vCPUs (AMD EPYC).", "Our DFT code, r²SCAN single point with band energies (14 atoms, 5×5×5 k-mesh, bands at 4 k-points): 36 s on 4 vCPUs (AMD EPYC 7R43).", "Our DFT code, r²SCAN DFPT Γ-point phonons, permittivity and Born charges with their ground state (14 atoms, 75 k-points, further k-points of its own for the field's response): 2.5 min on 4 vCPUs (Intel Xeon 6975P-C).", "pydefect, finite-size charge corrections, 10 runs: 2 to 3 s each on 4 vCPUs (AMD EPYC), summing to 24 s.", "Its runs, timed or not, include those on the perfect crystal, and any on an element, but not those behind its hull of competing phases."]}}